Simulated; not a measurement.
{"formula": "BaPu2Cl8", "space_group": "P-1", "property": "magnetic ground state among collinear orders", "method": {"name": "r²SCAN+rVV10", "program": "dft", "known_error": "On compounds of Ce, Yb and the actinides in our tests, it told rightly whether a magnet has a net moment or is an antiferromagnet in 29 of 41, and gave moments to 30 of 43 that have no magnetic order."}, "notes": ["The moments are spins alone, and a site's is that within a sphere whose radius is about 0.4 of its atom's shortest bond.", "The values with spin–orbit coupling rest on a further run, with no atom moved and the spins started along c. All the others leave it out. A small change in an actinide's spin doesn't show that the coupling matters little.", "A partly filled 5f shell has several states in r²SCAN, and a calculation can end in one that is up to 0.1 eV per atom above the lowest, with another gap and another ranking of the magnetic orders. An order of the 5f electrons can distort a crystal far more here than it really does: in our tests it strained a cubic one by 3.5%.", "The moments on plutonium are the spins alone, without the orbital moment, which opposes the spin and is usually as large or larger. The real moments on plutonium, and their order, may be quite different, or they may vanish. With five 5f electrons plutonium's real moment is about 1 μB at most, and with six it is zero, so a larger spin here doesn't mean a larger real moment.", "r²SCAN puts the filled 5f levels of plutonium too high and the empty ones too low, so the real gap may be much wider than r²SCAN's, as it was by 1.5 to 2 eV in our tests of three dioxides.", "With spin–orbit coupling a gap in r²SCAN+rVV10 is usually too narrow, so it needn't be nearer the real one than the gap without."], "caution": "Some of these results are doubtful; see the notes after them.", "values": {"magnetic_order": "ferromagnetic", "kind_of_order_is_decided_in_this_method": false, "net_moment_μB_per_formula_unit": 10.0, "magnetisation_T": 0.41, "site_moments_μB": {"Pu": 4.74}, "with_spin_orbit": {"sizes_of_spin_moments_μB": {"Pu": 4.58}, "net_spin_moment_μB_per_formula_unit": 9.7}, "without_it_on_the_same_k_points": {"sizes_of_spin_moments_μB": {"Pu": 4.74}, "net_spin_moment_μB_per_formula_unit": 10.0}}, "structure": {"cell": {"a": 5.396, "b": 7.324, "c": 7.84, "alpha": 111.53, "beta": 95.41, "gamma": 97.85}, "sites": [["Ba", "1a", 0, 0, 0], ["Pu", "2i", 0.4989, 0.3227, 0.681], ["Cl", "2i", 0.007, 0.7238, 0.2277], ["Cl", "2i", 0.2063, 0.3722, 0.3903], ["Cl", "2i", 0.3685, 0.9305, 0.6536], ["Cl", "2i", 0.4495, 0.6988, 0.9516]], "relaxed_in": "r²SCAN+rVV10", "starting_structure": "a calculated one from the Alexandria database"}, "ground_state": {"method": "r²SCAN+rVV10", "program": "dft", "energy_above_hull_meV_per_atom": 12}, "notes_on_the_results": {"notes": ["By their coarse meshes of k-points, the list's energies can be several meV off.", "The crystal's relaxation began in space group C2/m with 11 atoms in the primitive cell, and didn't keep that symmetry.", "The magnetic order is undecided, since the lowest states are too close to rank with confidence. One of them has opposed spins and no net moment, and the values are for another. The pairs that Cl bridges at over 140° are Pu–Cl–Pu at 5.40 Å (143°).", "No state is clearly lower than this one, of those found from 12 collinear starts. The list's distances and energies, per Pu, are from rougher runs with fewer k-points, on the structure to which parallel spins first relaxed. With the two compared states relaxed and with the full k-points, the best other state lies 0.1 meV per Pu lower. That is so slight that parallel spins are shown by convention. The gap depends on the order: in r²SCAN+rVV10 and on the same k-points, another state, with opposed spins and no net moment, has a gap that is 0.06 eV wider. The list leaves out further states, from −0.4 up.", "Parallel spins gain 19.6 meV per Pu by a distortion that changes the crystal's symmetry, to which an opposed order led, and the comparison allows for that. Much of that gain may come from another filling of the f orbitals, and not from the atoms' moves."]}}